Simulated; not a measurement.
{"formula": "SnO1.958Te0.042", "space_group": "P4_2/mnm", "property": "random alloy", "of": {"alloy": "Sn(O1-xTex)2", "x": 0.021}, "method": {"name": "r²SCAN on a special quasirandom cell of 72 atoms, at 0 K and without the entropy of mixing; the gap is HSE06's without spin–orbit coupling, self-consistent on one k-point, plus what a dense mesh adds in the end members, and with degenerate band edges averaged", "program": "The DFT code, and icet 4.0 for the arrangement", "known_error": "In our tests on 31 oxides and halides of Zn, Cd, Ga, In, Ge, Sn or Sb, HSE06's gap was nearly always narrower than the measured one, by 0.55 eV on average."}, "notes": ["In our tests two codes' mixing energies differed by up to 1.3 meV per atom, which here would be 0.10 eV in the interaction parameter.", "The cell holds a single Te atom, so it shows an isolated impurity and no clusters.", "The distances are means over each shared site's 3 nearest atoms."], "values": {"band_gap_eV": 1.14, "band_gap_with_spin_orbit_eV": 1.11, "gap_type": null, "bowing_at_this_x_eV": null, "end_members_gaps_in_this_structure_eV": {"SnO2": 2.84}, "mixing_energy_meV_per_atom": 73.8, "interaction_parameter_eV_per_shared_site": 5.425, "formation_energy_eV_per_atom": -1.755, "density_g_per_cm3": 6.91, "volume_Å3_per_atom": 12.45, "volume_above_vegards_law_percent": 0.3, "mean_nearest_neighbour_distances_Å": {"Sn–O": 2.08, "Sn–Te": 2.57}}, "structure": {"cell": {"a": 4.817, "c": 3.22}, "sites": [["Sn", "2a", 0, 0, 0], [{"O": 0.979, "Te": 0.021}, "4f", 0.306, 0.306, 0]], "relaxed_in": "r²SCAN", "starting_structure": "one between the relaxed SnO2 and SnTe2, both begun in the structure of SnO2, which is a measured one from the Crystallography Open Database"}, "ground_state": {"method": "r²SCAN", "program": "dft", "energy_above_hull_meV_per_atom": 79}, "notes_on_the_results": {"notes": ["The valence top has only 13% of its weight at Γ. So the gap is neither direct nor indirect, and may be that of an impurity level within SnO2's gap.", "The gap with spin–orbit coupling is HSE06's, less the 0.03 eV that the coupling takes from r²SCAN's gap in this cell.", "The bowing has no value, since SnTe2 has no gap in this structure.", "By a learned potential, SnTe2 would distort in this structure and gain 134 meV per atom. Its energy and volume leave that out, while the alloy's cell was free to distort, so the mixing energy may be too low, and the departure from Vegard's law may be the distortion's.", "Among measured and predicted phases the hull is of SnO2 (P4_2/mnm), Sn3Te4 (R-3m) and Te, and lies 5 meV per atom below the end members in this structure, from which the mixing energy is taken.", "The structure is the supercell's average, in SnO2's symmetry, and the atoms lie up to 0.70 Å from its sites. A learned potential took the relaxation's first steps, and DFT finished it.", "The formation energy is relative to grey Sn, O₂ molecules and trigonal Te."]}, "run_times": {"this_property": ["r²SCAN single point, 3 runs (6 atoms): from 4 s (72 k-points) to 9 s (504 k-points) on 4 vCPUs (Intel Xeon), summing to 18 s.", "r²SCAN relaxation (6 atoms, 175 k-points, 5 steps): 5 s on 4 vCPUs (Intel Xeon).", "r²SCAN single point with band energies, 2 runs (6 atoms, 175 k-points): 4 s (bands at 3 k-points) and 9 s (bands at 93 k-points) on 4 vCPUs (Intel Xeon).", "r²SCAN+SOC single point with band energies (6 atoms, 72 k-points, bands at 9 k-points): 6 s on 4 vCPUs (Intel Xeon).", "The learned potential PET-MAD, first guess at the structure, which DFT may not use (6 atoms): 16 s on 4 vCPUs (AMD EPYC).", "r²SCAN single point, 6 runs (6 atoms): from 4 s (96 k-points) to 11 s (144 k-points, spin-polarised, light settings) on 4 vCPUs (AMD EPYC), summing to 47 s.", "r²SCAN relaxation, 3 runs (6 atoms): from 10 s (72 k-points, 5 steps) to 19 s (180 k-points, 6 steps) on 4 vCPUs (AMD EPYC), summing to 40 s.", "r²SCAN relaxation, 2 runs: 11 s (6 atoms, 400 k-points, 5 steps) and 37 s (72 atoms, 2×2×2 k-mesh, 6 steps) on 16 vCPUs (AMD EPYC).", "r²SCAN single point with band energies, 3 runs: from 4 s (6 atoms, 12 k-points, bands at 8 k-points) to 20 s (72 atoms, 1 k-point, bands at 1 k-point) on 4 vCPUs (AMD EPYC), summing to 39 s.", "The learned potential PET-MAD, relaxations of the shaken end members, with the choice of their supercell (72 atoms): 3.0 min on 4 vCPUs (AMD EPYC).", "HSE06 single point with band energies, 3 runs (6 atoms, bands at 8 k-points): from 7 s (12 k-points) to 17 s (64 k-points) on 16 vCPUs (AMD EPYC), summing to 33 s.", "icet and the learned potential PET-MAD, search for a special quasirandom structure, and its relaxation to start DFT from (72 atoms): 79 s on 4 vCPUs (AMD EPYC).", "r²SCAN+SOC single point with band energies (6 atoms, 12 k-points, bands at 8 k-points): 6 s on 4 vCPUs (AMD EPYC).", "r²SCAN+SOC single point with band energies (72 atoms, 1 k-point, bands at 1 k-point): 22 s on 16 vCPUs (AMD EPYC).", "HSE06 single point with unfolded bands (72 atoms, 1 k-point, bands at 1 k-point): 3.4 min on 16 vCPUs (AMD EPYC).", "Together these used 1.9 vCPU-hours.", "Of these, the runs added for a random alloy's supercell (methods run: r²SCAN, a learned potential, HSE06, r²SCAN+SOC) used 1.8 vCPU-hours.", "A calculation may also rest on runs that weren't added for it.", "Its runs, timed or not, include those on its pure end members."]}}